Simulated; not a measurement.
{"formula": "CaBi2O4", "space_group": "C2/c", "property": "point defect", "of": {"defect": "Ca on Bi's site", "site": ["Bi", "8f", 0.0844, 0.26, 0.9888]}, "method": {"name": "HSE06 supercell at one k-point, with the atoms held where r²SCAN left them after a search in PBEsol, and corrected for its size", "program": "VASP 6.6.1, with our DFT code for the band gap and the permittivities, and pydefect 0.10.1 for the correction", "known_error": "This sort of defect wasn't checked systematically, but donors' levels deeper than 0.1 eV were 0.3 eV from measured ones on average, and anion vacancies' 0.5 eV; it binds localised holes less deeply than our study in r²SCAN, by up to 2 eV in the widest gaps."}, "notes": ["This Ca has no valence electron left to give once the defect's charge is −1, so at +1 the further holes are on the host's atoms, some of which may have formed a new bond. Only the nearest neighbours are listed, so longer bonds may be left out.", "In such a compound of Bi, HSE06's gap may be too wide as well as too narrow, and the levels' depths err with it.", "The remaining notes are on the crystal's structure and ground state.", "With spin–orbit coupling a gap in r²SCAN is usually too narrow, so it needn't be nearer the real one than the gap without."], "caution": "Some of these results are doubtful; see the notes after them.", "structure": {"cell": {"a": 16.814, "b": 11.64, "c": 12.342, "beta": 125.02}, "sites": [["Ca", "8f", 0.0469, 0.1007, 0.4188], ["Ca", "8f", 0.2066, 0.2129, 0.3365], ["Bi", "8f", 0.0624, 0.4065, 0.4395], ["Bi", "8f", 0.0844, 0.26, 0.9888], ["Bi", "8f", 0.1472, 0.0976, 0.7683], ["Bi", "8f", 0.1911, 0.4618, 0.7844], ["O", "8f", 0.004, 0.1069, 0.9242], ["O", "8f", 0.0597, 0.3657, 0.6054], ["O", "8f", 0.0644, 0.2834, 0.1392], ["O", "8f", 0.1019, 0.062, 0.2844], ["O", "8f", 0.1452, 0.2722, 0.4532], ["O", "8f", 0.1873, 0.0826, 0.6356], ["O", "8f", 0.2002, 0.4899, 0.6216], ["O", "8f", 0.2239, 0.1844, 0.1595]], "relaxed_in": "r²SCAN", "starting_structure": "a calculated one from the Materials Project"}, "values": {"host_band_gap_eV": 3.67, "stable_charges": [1, -1], "transition_levels": [{"charges": "+1/-1", "above_valence_band_eV": 0.96, "below_conduction_band_eV": 2.71}]}, "ground_state": {"method": "r²SCAN", "program": "our DFT code", "energy_above_hull_meV_per_atom": 0, "magnetic_order": "none"}, "notes_on_the_results": {"notes": ["Charges from +1 to −1 were calculated, in a supercell of 56 atoms whose images lie 10.2 Å apart. There, at one mean-value k-point, away from Γ, VASP relaxed nine defect structures with PBEsol, and then, with r²SCAN, the best at each charge that the defect held. A relaxation stops, often at its first step in the second functional, once it is predicted to gain under 4 meV more in the first or 8 meV in the second, and that gain is counted. One that runs out of steps may have up to 50 meV left. The size correction (after Kumagai and Oba) uses a static permittivity of 8 to 23 by axis. Of three sites it is on the one that is lowest at a charge of −1, by 0.22 and 0.22 eV in PBEsol. Its other charges were started only there, and on another site its levels may differ. Of the four sites that Bi has, only three were calculated.", "VASP then ran HSE06 on four of the defect's structures and on the perfect cell, with the atoms held. Those are the states that were stable in r²SCAN or might become so, and the hybrid hasn't tested any other charge. The valence-band top is the perfect cell's highest level, moved by r²SCAN's step from its k-point to the true top, and the gap of 3.7 eV is HSE06's by our DFT code. These values leave out spin–orbit coupling, which narrows the ground state's gap by 0.12 eV.", "As the Fermi level rises through the gap, the defect's charge goes from +1 to −1. (+1/−1) lies 0.96 eV above the valence-band top and 2.71 eV below the conduction-band bottom. It takes more than one electron at once (negative U), and there the charge 0 lies 0.12 eV higher.", "Counting from the valence-band top, the study from r²SCAN's energies, in the same gap, has (+1/0) unsettled at 0.90 eV; (0/−1) at 0.95 eV. That study's energy at a charge of 0 isn't plain r²SCAN's, whose self-interaction tends to spread a carrier. The trapped hole's energy is taken from its orbital, as calculated in the same structure without that carrier.", "At a charge of −1, it has 4 O at 2.19 to 2.36 Å, where Bi had 4 O at 2.09 to 2.35 Å. At a charge of +1, it has 4 O at 2.20 to 2.37 Å, where Bi had 4 O at 2.09 to 2.35 Å, and one O atom has moved 0.9 Å off its site.", "With self-interaction taken out, the study in r²SCAN traps a hole 0.95 eV from the valence-band top, at a charge of 0. Methods can differ by half an eV or more on such a carrier, even on one structure.", "The remaining notes are on the crystal's structure and ground state.", "Learned potentials relaxed some other structures of this formula and put them higher, and DFT didn't calculate them, so one may still be lower.", "The ground state's band edges weren't searched for again with spin–orbit coupling, so its gap with that may be too wide.", "Without spin–orbit coupling, a wide gap in r²SCAN of an oxide of Bi is typically within about 10% of the measured edge of absorption."]}, "run_times": {"this_property": ["Our DFT code, r²SCAN single point (56 atoms, 12 k-points): 10 s on 16 vCPUs (AMD EPYC).", "Our DFT code, HSE06 single point with band energies (56 atoms, 9 k-points, bands at 1 k-point): 4.9 min on 32 vCPUs (AMD EPYC).", "Our DFT code, r²SCAN single point with band energies (56 atoms, 3×3×3 k-mesh, bands at 4 k-points): 23 s on 16 vCPUs (AMD EPYC).", "Our DFT code, r²SCAN DFPT Γ-point phonons, permittivity and Born charges with their ground state (56 atoms, 12 k-points, further k-points of its own for the field's response): 6.2 min on 16 vCPUs (AMD EPYC).", "pydefect, finite-size charge corrections, 19 runs: 2 to 5 s each on 4 vCPUs, summing to 55 s.", "Its runs, timed or not, include those on the perfect crystal, and the semilocal search for the defect's structures."]}}